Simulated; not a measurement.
{"formula": "Sc6GeS4", "space_group": "Cmcm", "property": "surface energy and work function", "of": {"face": "(0 0 1)", "termination": "half a plane of Sc, with S at 0.77 Å and Sc at 1.59 Å beneath it as cut"}, "method": {"name": "r²SCAN on a slab", "program": "dft", "known_error": "In our r²SCAN tests, work functions were 0.2 eV too low on average and up to 0.7 (37 faces of 16 crystals), and five elements' mean surface energies within 21% of measurement; compounds' are untested."}, "notes": ["The surface stress is rough: in our test on one face of a metal, it went from 0.8 to 1.9 N/m with the mesh and the thickness.", "The cut leaves half of one plane on each side, and a face that ends in a whole plane can have very different values.", "The cut breaks 22.3 Sc–S (2.55 to 2.61 Å) and 22.3 Sc–Sc (3.62 to 3.67 Å) bonds per nm², for the two new faces together.", "The slab is bare and stoichiometric. A learned potential (PET-OMat) chose its cut and starting positions, from which r²SCAN relaxed it. A reconstruction may have been missed, and no other thickness was tried."], "structure": {"cell": {"a": 3.714, "b": 12.057, "c": 18.427}, "sites": [["Sc", "4a", 0, 0, 0], ["Sc", "4c", 0, 0.1688, 0.25], ["Sc", "8f", 0, 0.273, 0.5862], ["Sc", "8f", 0, 0.4529, 0.1656], ["Ge", "4c", 0, 0.8327, 0.25], ["S", "8f", 0, 0.0899, 0.125], ["S", "8f", 0, 0.3618, 0.0417]], "relaxed_in": "r²SCAN", "starting_structure": "a calculated one from the Alexandria database", "slab": {"atoms": 44, "thickness_A": 18.4, "surface_cell": {"a": 3.71, "b": 12.06, "gamma": 90.0}}}, "values": {"surface_energy_J_per_m2": 1.16, "work_function_eV": 3.48, "tensile_surface_stress_averaged_over_directions_N_per_m": 0.6, "outer_atoms_move_out_from_slab_middle_A": {"Sc": -0.35}}, "ground_state": {"method": "r²SCAN", "program": "dft", "energy_above_hull_meV_per_atom": 14, "magnetic_order": "none"}, "notes_on_the_results": {"notes": ["Another cut of this face gives 1.24 J/m², as the mean of its two sides.", "Another cut of this face gives 1.09 J/m², as the mean of its two sides."]}, "run_times": {"this_property": ["The learned potential PET-OMat, first guess at the structure, which DFT may not use (22 atoms): 10 s on 4 vCPUs (Intel Xeon).", "The learned potential PET-OMat, screening and relaxations of candidate slabs, 4 runs: from 10 s (at most 112 atoms) to 3.5 min (at most 112 atoms, 13 faces) on 16 vCPUs (AMD EPYC), summing to 5.9 min.", "r²SCAN relaxation in a fixed cell (88 atoms, 10 k-points, cell with vacuum, 6 steps): 7 s on one H100 GPU.", "r²SCAN relaxation in a fixed cell, 4 runs (cell with vacuum): from 64 s (22 atoms, 60 k-points, 5 steps) to 1.7 min (132 atoms, 6 k-points, 6 steps) on 16 vCPUs (AMD EPYC), summing to 5.1 min.", "r²SCAN single point, 9 runs: from 49 s (44 atoms, 75 k-points, cell with vacuum) to 2.2 min (132 atoms, 15 k-points, cell with vacuum) on 16 vCPUs (AMD EPYC), summing to 13 min.", "r²SCAN single point (22 atoms, 504 k-points): 1.8 min on 4 vCPUs (Intel Xeon 6975P-C).", "Together these used 6.5 vCPU-hours and 7 s of an H100.", "These runs were for 5 cuts of its faces together."]}}